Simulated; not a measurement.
{"formula": "Sr2CaP2", "space_group": "Ibam", "property": "point defect", "of": {"defect": "C on P's site"}, "method": {"name": "HSE06 supercell at one k-point, with the atoms held where r²SCAN+rVV10 left them after a search in PBEsol, and corrected for its size", "program": "VASP 6.6.1, with our DFT code for the band gap and the permittivities, and pydefect 0.10.1 for the correction"}, "notes": ["Charges from +3 to −1 were calculated, in a supercell of 50 atoms whose images lie 11.9 Å apart. There, at one mean-value k-point, away from Γ, VASP relaxed 19 defect structures with PBEsol, and then, with r²SCAN+rVV10, the best at each charge that the defect held. A relaxation stops, often at its first step in the second functional, once it is predicted to gain under 4 meV more in the first or 8 meV in the second, and that gain is counted. One that runs out of steps may have up to 50 meV left. The size correction (after Kumagai and Oba) uses a static permittivity of 11 to 43 by axis.", "The remaining notes are on the crystal's structure and ground state.", "The gap in r²SCAN+rVV10 is typically 20 to 30% too narrow, by our tests."], "caution": "Some of these results are doubtful; see the notes after them.", "values": {"host_band_gap_eV": 1.96, "stable_charges": [3, 2, 0, -1], "transition_levels": [{"charges": "+3/+2", "above_valence_band_eV": 0.08, "below_conduction_band_eV": 1.89}, {"charges": "+2/0", "above_valence_band_eV": 0.43, "below_conduction_band_eV": 1.54}, {"charges": "0/-1", "above_valence_band_eV": 1.04, "below_conduction_band_eV": 0.92}]}, "structure": {"cell": {"a": 7.665, "b": 11.888, "c": 6.544}, "sites": [["Sr", "8j", 0.1401, 0.3535, 0], ["Ca", "4a", 0, 0, 0.25], ["P", "8j", 0.2471, 0.1105, 0]], "relaxed_in": "r²SCAN+rVV10", "starting_structure": "a calculated one from the Alexandria database"}, "ground_state": {"method": "r²SCAN+rVV10", "program": "our DFT code", "energy_above_hull_meV_per_atom": 49, "magnetic_order": "none"}, "notes_on_the_results": {"notes": ["VASP then ran HSE06 on five of the defect's structures and on the perfect cell, with the atoms held. Those are the states that were stable in r²SCAN or might become so, and the hybrid hasn't tested any other charge. The valence-band top is the perfect cell's highest level, moved by r²SCAN's step from its k-point to the true top, and the gap of 2.0 eV is HSE06's by our DFT code.", "As the Fermi level rises through the gap, the defect's charge goes from +3 to +2, then 0, then −1. (+3/+2) lies 0.08 eV above the valence-band top and 1.89 eV below the conduction-band bottom. (+2/0) lies 0.43 eV above the valence-band top and 1.54 eV below the conduction-band bottom. It takes more than one electron at once (negative U), and there the charge +1 lies 0.15 eV higher. (0/−1) lies 1.04 eV above the valence-band top and 0.92 eV below the conduction-band bottom.", "Counting from the valence-band top, the study from r²SCAN+rVV10's energies, in the same gap, has (+2/0) at 0.37 eV; (0/−1) at 1.02 eV.", "At a charge of −1, it has 2 Ca at 2.46 Å and 4 Sr at 2.67 to 3.58 Å, where P had 2 Ca at 2.83 Å and 5 Sr at 3.00 to 3.41 Å (of which 1 Sr is now 3.61 Å away). At a charge of 0, with one unpaired electron and 77% of the atoms' spin on one C, it has 2 Ca at 2.46 to 2.48 Å and 3 Sr at 2.82 to 3.00 Å, where P had 2 Ca at 2.83 Å and 5 Sr at 3.00 to 3.41 Å (of which 2 Sr are now 3.72 to 3.78 Å away). At a charge of +2, with one unpaired electron and 60% of the atoms' spin on one C, it has 1 P at 1.80 Å, 3 Sr at 2.69 to 2.84 Å and 1 Ca at 2.69 Å, where P had 2 Ca at 2.83 Å and 5 Sr at 3.00 to 3.41 Å (of which 2 Sr are now 4.91 to 5.71 Å away and 1 Ca is now 4.41 Å away), and lies 2.4 Å off the site. At a charge of +3, with two unpaired electrons and 59% of the atoms' spin on one C, it has 1 P at 1.75 Å, 2 Ca at 2.45 to 2.74 Å and 2 Sr at 2.76 to 3.09 Å, where P had 2 Ca at 2.83 Å and 5 Sr at 3.00 to 3.41 Å (of which 3 Sr are now 3.61 to 4.70 Å away), and lies 1.2 Å off the site, and one P atom has moved 1.4 Å towards the defect's site.", "That near the valence-band top, and at so high a charge, (+3/+2) may not lie in the gap at all, given the error of the correction for the cell's size.", "Each charge's spin was chosen at a k-point that splits degenerate levels, and in PBEsol unless another came close there, so a higher one may be the true one. At a charge of +2 it has moved so far that it is really an interstitial beside a vacancy. Only the nearest neighbours are listed, so longer bonds may be left out."], "on_the_method": {"known_error": "Only two deep acceptors' levels were checked, which were 0.06 and 0.13 eV deeper than measured."}}, "run_times": {"this_property": ["Our DFT code, r²SCAN single point, 2 runs (10 atoms): 6 s (32 k-points) and 10 s (144 k-points) on 4 vCPUs (AMD EPYC).", "Our DFT code, r²SCAN single point with band energies, 3 runs (10 atoms): from 7 s (32 k-points, bands at 4 k-points) to 14 s (32 k-points, bands at 63 k-points) on 4 vCPUs, summing to 33 s.", "Our DFT code, HSE06 single point with band energies (10 atoms, 32 k-points, bands at 1 k-point): 48 s on 16 vCPUs (Intel Xeon).", "Our DFT code, r²SCAN DFPT Γ-point phonons, permittivity and Born charges with their ground state (10 atoms, 48 k-points, further k-points of its own for the field's response): 56 s on 16 vCPUs (AMD EPYC).", "Our DFT code, r²SCAN DFPT Γ-point phonons with their ground state (10 atoms, 240 k-points): 97 s on 16 vCPUs (Intel Xeon).", "pydefect, finite-size charge corrections, 24 runs: 2 to 3 s each on 4 vCPUs, summing to 53 s.", "Its runs, timed or not, include those on the perfect crystal, and the semilocal search for the defect's structures."]}}